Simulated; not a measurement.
{"guest": "Ge", "face": "Ir(211)", "about": "Ge in place of Ir, from the face inwards. That bears on whether it gathers at the face of a growing film of Ir, or is buried in it. The face was cut from the crystal with a = 3.86 Å. It has (111) terraces three atoms wide, between (100) steps.", "method": "Plane-wave PAW DFT in VASP 6.6.1, with its usual datasets at 450 eV. rev-vdW-DF2 made the structures, from the proposals of the learned potential PET-MAD. RPBE, BEEF-vdW and r²SCAN+rVV10 are single points on those, with all lengths scaled to each one's own lattice. The face is an ideal one, in a small cell with no other defect, and energies are electronic unless they say otherwise. The slab is Ir56, 10.1 Å thick with its lowest 16 atoms held, in a cell of 0.73 nm² by 23.7 Å. Its k-mesh is 3×3 for structures and 4×4 shifted for energies, which are extrapolated from a Gaussian smearing of 0.2 eV, and have a dipole correction. The slab's runs have no spin, and each state was tested for a magnet from one start in rev-vdW-DF2. Against rev-vdW-DF2's, lengths are +0.7% in RPBE, +0.6% in BEEF-vdW, -0.4% in r²SCAN+rVV10. The guest is counted from solid Ge, and the atom that it replaces from solid Ir.", "search": "One Ir atom was replaced in each of 4 of its planes. At each site, PET-MAD relaxed 32 starts up to 1.5 Å off the site, and DFT the lowest one or two that stayed within 2.4 Å of it and left the other atoms on theirs. Any structure in which whole planes of the film had slid was set aside, even if lower, since these values are for the unfaulted film. The guest may be lower between the atoms, on top of the face, or where a neighbour has filled the site, none of which is sought here, and nor is any barrier.", "known_errors": ["Our check against measurements, mostly quoted ones, had only lone atoms in pure metals, with no halogen and only two on a lattice site. It added the interstitials' zero-point energies. For the deepest H's energy against the enthalpy of solution in the bulk, in 14 cases (H), rev-vdW-DF2 was off by a mean 0.11 eV (24% of their mean size), and by 21% in the changes between them, which met our mark. The first figure is 42% in RPBE, 52% in BEEF-vdW and 23% in r²SCAN+rVV10. For the face's state against the deepest, beside the enthalpy of segregation, in 15 cases (C, S, Si and H), rev-vdW-DF2 was off by a mean 0.29 eV (23% of their mean size), and by 56% in the changes between them, which missed our mark. The first figure is 25% in RPBE, 25% in BEEF-vdW and 30% in r²SCAN+rVV10. Those on a lattice site were off by 0.70 eV (50%) and 0.75 eV (79%), against measurements that we had marked beforehand as weak.", "In random samples, the differences between a case's states and tops moved by a mean 0.01 eV (1% of their mean size) and at most 0.10 eV, in 174 cases, with two more k-points each way in rev-vdW-DF2. Lone atoms' formation energies then moved by a mean 0.01 eV (1% of their mean size) and at most 0.14 eV, in 171 cases. The Bader charges' grid wasn't tested.", "Our DFT code, a second code with its own datasets, differed on the energies between states and tops by a mean 0.02 eV (1% of their mean size) and at most 0.14 eV, in 122 cases, and in r²SCAN+rVV10 by a mean 0.02 eV (1% of their mean size) and at most 0.15 eV, in 122 cases. It didn't repeat the formation energies.", "On lattice sites, a larger slab moved those differences in rev-vdW-DF2 by a mean 0.11 eV (13% of their mean size) and at most 0.53 eV, in 18 cases, and the formation energies by a mean 0.09 eV (5% of their mean size) and at most 0.59 eV, in 20 cases.", "Between the atoms, a larger slab moved those differences in rev-vdW-DF2 by a mean 0.08 eV (4% of their mean size) and at most 0.37 eV, in 9 cases, and the formation energies by a mean 0.05 eV (4% of their mean size) and at most 0.20 eV, in 9 cases.", "With three times the starts, on the same potential, 1 of 119 states and 1 of 15 tops were new or over 0.05 eV lower."], "sites": [{"site_under_the_outermost_atoms_Å": 0.0, "the_guest_lies": "in the site", "formation_energy_eV": {"rev-vdW-DF2": -1.91, "RPBE": -1.71, "BEEF-vdW": -1.79, "r²SCAN+rVV10": -1.96, "range": "0.25 eV, 14% of their mean size", "signs": "agree"}, "energy_over_that_at_4.6_Å_eV": {"rev-vdW-DF2": -2.53, "RPBE": -2.3, "BEEF-vdW": -2.35, "r²SCAN+rVV10": -2.48, "range": "0.23 eV, 10% of their mean size", "signs": "agree"}, "in_rev-vdW-DF2": {"move_off_the_site_Å": 0.12, "height_over_the_clean_face's_outermost_atoms_Å": 0.1, "nearest_neighbours_Å": {"Ir": [2.71, 2.71, 2.73, 2.74, 2.74, 2.78, 2.78]}, "bader_charge_e": 0.41, "largest_move_of_a_film_atom_Å": 0.05, "it_and_its_neighbours_Å": "Ge 0.00 0.00 0.10; Ir -0.82 -1.09 -2.24; Ir 0.90 1.02 -2.24; Ir 1.77 -1.44 -1.40; Ir -0.86 2.47 -0.72; Ir -2.59 0.35 -0.72; Ir 1.71 2.19 0.01; Ir -1.80 -2.12 0.01"}}, {"site_under_the_outermost_atoms_Å": 0.7, "the_guest_lies": "in the site", "formation_energy_eV": {"rev-vdW-DF2": -1.01, "RPBE": -0.91, "BEEF-vdW": -0.97, "r²SCAN+rVV10": -1.09, "range": "0.18 eV, 18% of their mean size", "signs": "agree"}, "energy_over_that_at_4.6_Å_eV": {"rev-vdW-DF2": -1.63, "RPBE": -1.5, "BEEF-vdW": -1.53, "r²SCAN+rVV10": -1.61, "range": "0.13 eV, 8% of their mean size", "signs": "agree"}, "in_rev-vdW-DF2": {"move_off_the_site_Å": 0.25, "height_over_the_clean_face's_outermost_atoms_Å": -0.53, "nearest_neighbours_Å": {"Ir": [2.63, 2.63, 2.63, 2.63, 2.81, 2.81, 2.83, 2.83, 2.99]}, "bader_charge_e": 0.57, "largest_move_of_a_film_atom_Å": 0.11, "it_and_its_neighbours_Å": "Ge 0.00 0.00 -0.53; Ir -0.73 2.38 -1.39; Ir -2.47 0.24 -1.39; Ir 2.56 -0.39 -0.03; Ir 0.90 -2.43 -0.03; Ir -1.64 -2.28 -0.70; Ir 1.90 2.06 -0.70; Ir 0.98 0.94 -3.00; Ir -0.73 -1.15 -3.00; Ir 1.88 -1.54 -2.28"}}, {"site_under_the_outermost_atoms_Å": 2.2, "the_guest_lies": "in the site", "formation_energy_eV": {"rev-vdW-DF2": 0.15, "RPBE": 0.13, "BEEF-vdW": 0.09, "r²SCAN+rVV10": 0.0, "range": "0.15 eV, of values near zero", "signs": "too near zero to tell"}, "energy_over_that_at_4.6_Å_eV": {"rev-vdW-DF2": -0.47, "RPBE": -0.46, "BEEF-vdW": -0.47, "r²SCAN+rVV10": -0.51, "range": "0.05 eV, 10% of their mean size", "signs": "agree"}, "in_rev-vdW-DF2": {"move_off_the_site_Å": 0.04, "height_over_the_clean_face's_outermost_atoms_Å": -2.28, "nearest_neighbours_Å": {"Ir": [2.58, 2.58, 2.64, 2.69, 2.69, 2.74, 2.74, 2.76, 2.77, 2.77, 2.82, 2.82]}, "bader_charge_e": 0.74, "largest_move_of_a_film_atom_Å": 0.09, "it_and_its_neighbours_Å": "Ge 0.00 0.00 -2.28; Ir 0.80 1.08 -0.08; Ir -0.89 -1.00 -0.08; Ir 1.71 -1.40 -3.73; Ir 0.87 1.08 -4.59; Ir -0.88 -1.07 -4.59; Ir -0.88 2.48 -3.03; Ir -2.61 0.37 -3.03; Ir -1.75 1.43 -0.71; Ir -1.74 -2.15 -2.25; Ir 1.76 2.13 -2.25; Ir 0.88 -2.51 -1.35; Ir 2.63 -0.36 -1.35"}}, {"site_under_the_outermost_atoms_Å": 4.6, "the_guest_lies": "in the site", "formation_energy_eV": {"rev-vdW-DF2": 0.62, "RPBE": 0.59, "BEEF-vdW": 0.56, "r²SCAN+rVV10": 0.52, "range": "0.10 eV, 17% of their mean size", "signs": "agree"}, "in_rev-vdW-DF2": {"move_off_the_site_Å": 0.01, "height_over_the_clean_face's_outermost_atoms_Å": -4.59, "nearest_neighbours_Å": {"Ir": [2.71, 2.71, 2.71, 2.71, 2.72, 2.72, 2.73, 2.75, 2.75, 2.75, 2.77, 2.77]}, "bader_charge_e": 0.67, "largest_move_of_a_film_atom_Å": 0.04, "it_and_its_neighbours_Å": "Ge 0.00 0.00 -4.59; Ir 0.88 1.04 -2.25; Ir -0.84 -1.07 -2.25; Ir 0.89 1.04 -6.94; Ir -0.84 -1.08 -6.94; Ir -0.86 2.46 -5.37; Ir -2.59 0.35 -5.37; Ir 1.74 -1.42 -6.14; Ir -1.74 1.42 -3.02; Ir 0.87 -2.47 -3.78; Ir 2.60 -0.36 -3.78; Ir -1.74 -2.15 -4.59; Ir 1.76 2.14 -4.59"}}], "run_times": ["rev-vdW-DF2 single points on a crystal at several volumes in VASP, 2 runs (1 to 2 atoms): 359 to 756 s each on 16 vCPUs (AMD EPYC).", "RPBE single points on a crystal at several volumes in VASP, 2 runs (1 to 2 atoms): 35 to 40 s each on 16 vCPUs (AMD EPYC).", "BEEF-vdW single points on a crystal at several volumes in VASP, 2 runs (1 to 2 atoms): 226 to 414 s each on 16 vCPUs (AMD EPYC, Intel Xeon).", "r²SCAN+rVV10 single points on a crystal at several volumes in VASP, 2 runs (1 to 2 atoms): 80 to 207 s each on 16 vCPUs (AMD EPYC).", "a search with the learned potential PET-MAD, 5 runs (56 atoms): 40 to 56 s each on 16 vCPUs (AMD EPYC, Intel Xeon).", "rev-vdW-DF2 relaxation of a slab in VASP, with the learned potential PET-MAD choosing the steps, 6 runs (56 atoms): 896 to 1,518 s each on 16 vCPUs (AMD EPYC).", "rev-vdW-DF2 single point on a slab in VASP, with Bader's charges by critic2, 5 runs (56 atoms): 588 to 1,051 s each on 16 vCPUs (AMD EPYC, Intel Xeon).", "RPBE, BEEF-vdW and r²SCAN+rVV10 single points on a slab in VASP, 5 runs (56 atoms): 2,353 to 4,024 s each on 16 vCPUs (AMD EPYC, Intel Xeon).", "rev-vdW-DF2 test for spin in VASP, 5 runs (56 atoms): 1,639 to 2,469 s each on 16 vCPUs (AMD EPYC)."]}